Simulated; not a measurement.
{"formula": "Mg3PdZn2", "space_group": "Cmmm", "property": "plasma frequency and Fermi velocity", "method": {"name": "r²SCAN", "program": "The DFT code and BoltzTraP2 26.3.1", "known_error": "In our tests on 28 metals, its plasma frequencies missed the measured ones by 13% in the median and were mostly too high, most of all in the magnets Fe and FeSn, at 1.7 and 2.6 times the measured."}, "notes": ["BoltzTraP2 interpolated the bands from 6270 irreducible k-points. The sums over the Fermi surface are at 300 K, without spin–orbit coupling. The plasma frequency is Drude's, unscreened. All electrons are taken to have one mean free path λ, which isn't calculated. Correlations that make electrons heavier are left out."], "structure": {"cell": {"a": 4.514, "b": 13.558, "c": 3.266}, "sites": [["Mg", "2a", 0, 0, 0], ["Mg", "4i", 0, 0.3384, 0], ["Pd", "2c", 0.5, 0, 0.5], ["Zn", "4j", 0, 0.1668, 0.5]], "relaxed_in": "r²SCAN", "starting_structure": "a calculated one from the Alexandria database"}, "values": {"plasma_frequency_eV": 7.15, "rms_fermi_velocity_1e5_m_per_s": 10.7, "resistivity_times_mean_free_path_1e-16_ohm_m2": 10.7, "lowest_plasma_frequency_eV": 6.6, "highest_plasma_frequency_eV": 7.54, "resistivity_times_mean_free_path_along_best_axis_1e-16_ohm_m2": 9.83, "resistivity_times_mean_free_path_along_worst_axis_1e-16_ohm_m2": 11.9}, "ground_state": {"method": "r²SCAN", "program": "dft", "energy_above_hull_meV_per_atom": 54, "magnetic_order": "none"}, "notes_on_the_results": {"notes": ["The plasma frequency is 7.54 eV along a, 7.28 along c and 6.60 along b, with a root mean square of 7.15. On their own k-mesh, these sums have 0.28 states per eV and atom at the Fermi level.", "The resistivity times λ is 9.83 × 10⁻¹⁶ Ω m² along a, 10.7 along c and 11.9 along b, with a harmonic mean of 10.7."]}, "run_times": {"this_property": ["r²SCAN single point with band energies (6 atoms, 432 k-points, bands at 132 k-points): 12 s on 4 vCPUs (Intel Xeon).", "r²SCAN single point with band energies, 10 runs (6 atoms, 432 k-points): from 6 s (bands at 320 k-points) to 16 s (bands at 2,090 k-points) on 16 vCPUs (AMD EPYC), summing to 1.7 min.", "BoltzTraP2, band interpolation and Boltzmann transport, 4 runs (6 atoms, 5 bands): from 11 s (132 irreducible k-points) to 33 s (2,268 irreducible k-points) on 4 vCPUs (Intel Xeon), summing to 73 s.", "BoltzTraP2, band interpolation and Boltzmann transport (6 atoms, 5 bands, 6,270 irreducible k-points): 2.0 min on 32 vCPUs (Intel Xeon).", "Together these used 97 vCPU-minutes."]}}